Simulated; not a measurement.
{"formula": "Zr3InB", "space_group": "Pm-3m", "property": "plasma frequency and Fermi velocity", "method": {"name": "r²SCAN", "program": "The DFT code and BoltzTraP2 26.3.1", "known_error": "In our tests on 28 metals, its plasma frequencies missed the measured ones by 13% in the median and were mostly too high, most of all in the magnets Fe and FeSn, at 1.7 and 2.6 times the measured."}, "notes": ["BoltzTraP2 interpolated the bands from 85 irreducible k-points. The sums over the Fermi surface are at 300 K, without spin–orbit coupling. The plasma frequency is Drude's, unscreened. All electrons are taken to have one mean free path λ, which isn't calculated. Correlations that make electrons heavier are left out."], "values": {"plasma_frequency_eV": 3.41, "rms_fermi_velocity_1e5_m_per_s": 4.0, "resistivity_times_mean_free_path_1e-16_ohm_m2": 17.4}, "structure": {"cell": {"a": 4.658}, "sites": [["Zr", "3c", 0, 0.5, 0.5], ["In", "1a", 0, 0, 0], ["B", "1b", 0.5, 0.5, 0.5]], "relaxed_in": "r²SCAN", "starting_structure": "a calculated one from the Alexandria database"}, "ground_state": {"method": "r²SCAN", "program": "dft", "energy_above_hull_meV_per_atom": 39, "magnetic_order": "none"}, "notes_on_the_results": {"notes": ["On their own k-mesh, these sums have 0.56 states per eV and atom at the Fermi level."]}, "run_times": {"this_property": ["r²SCAN single point with band energies, 3 runs (5 atoms, 500 k-points): from 11 s (bands at 40 k-points) to 16 s (bands at 320 k-points) on 4 vCPUs (Intel Xeon), summing to 40 s.", "BoltzTraP2, band interpolation and Boltzmann transport, 2 runs (5 atoms, 3 bands): 3 s (40 irreducible k-points) and 4 s (85 irreducible k-points) on 4 vCPUs (Intel Xeon).", "Together these used 3.1 vCPU-minutes."]}}